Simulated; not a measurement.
{"reaction": "[CrF₂(H₂O)₄]⁺ + e⁻ ⇌ [CrF₂(H₂O)₃] + H₂O", "what": "Reduction of Cr(III) with 2 × fluoride, at a net charge of +1, to Cr(II), with no proton", "ligand": {"name": "fluoride", "as_a_neutral_molecule": "HF", "SMILES_without_its_movable_protons,_and_with_its_donors_numbered": "[F-:1]"}, "about": "An equilibrium in water at 25 °C and infinite dilution, of the sort that decides what wet etches, cleans and polishes dissolve and keep in solution. A complex here has one central atom, and is given in its lowest form found, with whatever number of bound waters that has. Ions and ligands are crossed to fill series, so many of these species would really precipitate, polymerise or react further, or form too slowly to be seen, and none of that is considered.", "series": ["Reduction of M(III) with 2 × fluoride, at a net charge of +1, to M(II), with no proton", "Reduction of Cr(III) with 2 × L, at a net charge of +1, to Cr(II), with no proton", "Reduction of Cr(III) with n × fluoride, at a net charge of +3 − n, to Cr(II), with no proton", "Reduction of Cr(III) with 2 × fluoride, at a net charge of q, to Cr(II), with no proton"], "method": {"solvent": "There are two models of the water, both inside a continuum. The fuller one gives each solute 12 explicit outer waters, beyond any that are bound to its centre. The other has no outer waters. The continuum has no hydrogen bonds, and hydrates small or highly charged ions too weakly, so without outer waters a reaction that neutralises charge is often too favourable by many powers of ten.", "structures": "The learned potential OrbMol-v2, with a cheap continuum and corrections from DFT, searched the number of bound waters, the donors, the protons' places, the shape and the conformation. The lowest forms were then relaxed in B3LYP-D4 by PySCF, in C-PCM water with SMD's radii, with def2-SVP on H to F, def2-TZVP on heavier atoms (less the main groups' f functions), and diffuse functions on N, chalcogens and halogens. They were ranked by their free energy in ωB97M-V, the main method, less 8 kJ/mol for each bound water, which is our estimate of its gain from outer waters. The lowest was given outer waters, as were any close second and any likely form with one or two more bound waters, which may last only among outer ones. The lowest of those was then taken, by that method and the potential's vibrations, or by DFT's own where those were in doubt. It's used in every method. The model with no outer waters uses the form from which that cluster was begun, which needn't be its own lowest. Except under its clusters, a species is described below as it is with no outer waters.", "outer_waters": "The learned potential searched about 250 arrangements of the outer waters on that form, and B3LYP-D4 relaxed the whole of the likeliest cluster in which the solute keeps its protons and ligands. Its vibrations are from one-sided differences of DFT's forces, less the potential's estimate of their anharmonic error. A solute X has the chemical potential of X(H₂O)₁₂, less that of (H₂O)₁₂ at a twelfth of the liquid's concentration. One minimum so stands for the liquid's many arrangements. Bound waters may come off as it relaxes, which leaves more than 12 outer ones, and those further ones are subtracted at water's own chemical potential. The solute's conformation isn't searched again among the waters, so it may keep an inner hydrogen bond that they would really open. A free ligand, or an ion with only water's ligands, usually has the mean of two or three independent searches. Any CCSD(T) value with outer waters is ωB97M-V's, plus what CCSD(T) changes in the reaction without them, in which each proton is for this counted as H₃O⁺ less H₂O. There is none if a species has another form among the waters.", "free_energies": "All methods share the terms for nuclear motion: a rigid rotor with B3LYP-D4's unscaled harmonic vibrations, from differences of its forces, with Grimme's free-rotor entropy for modes under about 100 cm⁻¹. Small imaginary wavenumbers, which waters' nearly free turns often give, count as real. The terms include the spin's multiplicity and the symmetry number, which for a complex and its clusters is that of its donors on the nearest ideal polyhedron, halved if it's chiral and its ligand isn't. A linear complex has the whole molecule's, if that is larger. Other forms, conformers and orbital degeneracy aren't counted. Solutes are at 1 mol/L, and water is the pure liquid.", "stand_ins": "So it searched again, with a closed-shell element standing in for the centre, for the outer waters of [CrF₂(H₂O)₃]. DFT relaxed both results with the real element, and the second was taken if it was clearly lower or a new form.", "energies": "Final energies are single points by PySCF, in the def2-TZVPD basis with density fitting, in SMD's continuum of water at 25 °C, with SMD18's radii for Br and I and at least 2 Å for each metal. Elements past Kr have def2's scalar-relativistic core potentials, and there is no other relativity, no spin–orbit coupling and no counterpoise correction. The second continuum is C-PCM, with 1.2 times the van der Waals radii (1.32 Å for H, and at least 2.4 Å for metals) and no surface tensions. The values in a vacuum are on the same structures. There most ions with two or more negative charges don't bind their last electrons, which only the basis holds in. Open shells are unrestricted. Several fillings of the centre's open shell were tried where its levels lie close.", "water": "With outer waters, a water molecule's chemical potential is the step from (H₂O)₁₂ to (H₂O)₁₃, by the means of about 16 searches of each. Without them, it's that of one molecule in the continuum, at 55.34 mol/L.", "protons": "With outer waters, the proton's chemical potential is calculated, as the step from (H₂O)₁₂ to H⁺(H₂O)₁₂. Without them it isn't calculated: its hydration free energy is −1112.5 kJ/mol, which Tissandier and colleagues derived from measurements (as given by Kelly, Cramer and Truhlar, J. Phys. Chem. B 111, 408).", "electrons": "The electron is at the standard hydrogen electrode, with H₂ gas at 1 bar calculated in the same method.", "properties": "Charges, spins and Wiberg's bond orders are of ωB97M-V's orbitals in SMD, in intrinsic atomic orbitals that are built on the free atoms' Hartree–Fock orbitals. The frontier levels are that calculation's too, where the lowest empty one is often a diffuse state, and the dipole is about the centre of mass.", "tests": "Of 464 species that were searched again with twice the starts, 13 came out over 14 kJ/mol lower with outer waters, which is 2.5 powers of ten in a constant, and 13 as much higher. The largest fall was 25 kJ/mol. Of 925 searches of outer waters on ions that had several, 1 ended over 25 kJ/mol above their middle one, or the lower of two. Such a stray is left out, but wouldn't be noticed in a complex with a ligand, which nearly always has only one. In 189 reactions with no outer waters, ωB97M-V/def2-QZVPPD was 2.9 kJ/mol from the main method on average (4.2% of their free energies' mean size). In 189 reactions with no outer waters, ωB97M-V by Psi4 was 0.9 kJ/mol from the main method on average (1.3% of their free energies' mean size).", "runs": "The runs below include those on rival forms, whose warnings needn't apply to the forms that are used."}, "results": [{"model": "with 12 outer waters", "equation": "[CrF₂(H₂O)₄]⁺ + e⁻ ⇌ [CrF₂(H₂O)₃] + H₂O", "known_error": "Against 76 potentials that were measured, or follow from measured constants, ωB97M-V's values with 12 outer waters were 0.20 V off on average (34% of their mean size), with a mean error of +0.12. The other methods' average misses were: PBE0-D3(BJ) 0.19, r²SCAN-D4 0.31, CCSD(T) 0.08 (on 12). Between like-charged cases that differ only in the ion or the ligand, the 104 changes were off by 35% of their measured mean size, and 96% of the 83 of 0.2 V or more had the right sign. Within one oxidation state, the 46 changes were off by 14% of their measured mean size, and 100% of the 35 of 0.2 V or more had the right sign. The check of ωB97M-V, whose marks were 0.3 V, 50% and 85%, was passed. For the 4 with this case's charges, the mean error was +0.19. For the 4 with this ion, the mean error was −0.08. Too few have this ligand to give an error for those.", "scatter": "Independent searches of one solute's outer waters scatter by about 6 kJ/mol, which here is a standard deviation of about 0.08 in the value.", "standard potential against the hydrogen electrode, in V": {"ωB97M-V": -0.58, "PBE0-D3(BJ)": -0.47, "r²SCAN-D4": -0.99}, "agreement": "The 3 methods agree in sign, and span 0.52, or 90% of ωB97M-V's value. They share the structures and the model of the water, whose errors aren't in that spread."}, {"model": "with no outer waters", "equation": "[CrF₂(H₂O)₄]⁺ + e⁻ ⇌ [CrF₂(H₂O)₃] + H₂O", "known_error": "Against 76 potentials that were measured, or follow from measured constants, ωB97M-V's values with no outer waters were 0.47 V off on average (83% of their mean size), with a mean error of +0.43. The other methods' average misses were: PBE0-D3(BJ) 0.36, r²SCAN-D4 0.27, LC-ωPBE-D3(BJ) 0.44, CCSD(T) 0.29 (on 12). Between like-charged cases that differ only in the ion or the ligand, the 104 changes were off by 29% of their measured mean size, and 99% of the 83 of 0.2 V or more had the right sign. Within one oxidation state, the 46 changes were off by 18% of their measured mean size, and 100% of the 35 of 0.2 V or more had the right sign. The check of ωB97M-V, whose marks were 0.3 V, 50% and 85%, was missed. For the 4 with this case's charges, the mean error was +0.48. For the 4 with this ion, the mean error was +0.47. Too few have this ligand to give an error for those.", "standard potential against the hydrogen electrode, in V": {"ωB97M-V": -0.35, "PBE0-D3(BJ)": -0.48, "r²SCAN-D4": -0.96, "LC-ωPBE-D3(BJ)": -0.37}, "agreement": "The 4 methods agree in sign, and span 0.61, or 174% of ωB97M-V's value. They share the structures and the model of the water, whose errors aren't in that spread.", "in_another_continuum": {"ωB97M-V in C-PCM": -0.2}}], "free_energy's_parts_kJ_per_mol, with H₂ as the reductant": {"ωB97M-V energy in a vacuum": 1046.3, "ωB97M-V SMD solvation": 168.3, "the protons' cited hydration": -1112.5, "B3LYP-D4 nuclear motion, with spin and symmetry": -68.3, "total with no outer waters": 33.8, "ωB97M-V change to the model with outer waters": 21.8, "total with 12 outer waters": 55.6}, "species": [{"species": "[CrF₂(H₂O)₄]⁺", "spin": "quartet", "spins_tried": ["quartet"], "ωB97M-V_⟨S²⟩": 3.762, "coordination_number": 6, "shape": "octahedral", "opposite_each_other": ["F and F", "H₂O and H₂O", "H₂O and H₂O"], "bonds_to_the_centre": [{"donor": "F", "B3LYP-D4_lengths_Å": [1.858, 1.858], "ωB97M-V_bond_orders": [0.49, 0.49]}, {"donor": "H₂O", "B3LYP-D4_lengths_Å": [2.032, 2.033, 2.033, 2.033], "ωB97M-V_bond_orders": [0.32, 0.32, 0.32, 0.32]}], "ωB97M-V_charges_e": {"Cr": 1.62, "F, on average": -0.68, "H₂O, on average": 0.19}, "ωB97M-V_spin_on_the_centre": 2.86, "most_positive_proton": {"on": "O", "ωB97M-V_charge_e": 0.445, "B3LYP-D4_bond_length_Å": 0.973}, "ωB97M-V_levels_eV": {"highest filled": -10.93, "lowest empty": 0.231}, "ωB97M-V_dipole_D": 0.11, "ωB97M-V_SMD_solvation_energy_kJ_per_mol": -341.8, "B3LYP-D4_zero_point_energy_kJ_per_mol": 273.9, "symmetry_number": 8, "searched": {"relaxations by the learned potential": 264, "constitutions ranked by DFT": 7, "forms that DFT began to relax": 6}, "B3LYP-D4_harmonic_wavenumbers_cm⁻¹": "78i 19i 124 128 145 150 151 153 176 186 188 211 220 357 393 423 424 493 504 511 521 525 552 665 686 696 745 1566 1570 1585 1586 3720 3720 3721 3725 3792 3793 3794 3794", "B3LYP-D4_atoms_Å": "Cr 0.000 0.000 0.000; F 1.734 0.554 -0.376; F -1.733 -0.554 0.377; O -0.508 1.904 0.497; O -0.528 0.363 -1.929; O 0.532 -0.362 1.928; O 0.506 -1.905 -0.497; H -1.240 1.994 1.132; H 0.214 2.466 0.830; H -1.459 0.605 -2.081; H 0.007 1.029 -2.395; H 1.472 -0.567 2.078; H 0.024 -1.055 2.386; H 1.245 -1.995 -1.124; H -0.214 -2.462 -0.841", "its_clusters_with_outer_waters": [{"hydrogen_bonds_given_to_the_outer_waters": 7, "hydrogen_bonds_taken_from_them": 4, "ωB97M-V_charge_on_them_e": 0.43, "B3LYP-D4_bonds_to_the_centre_Å": {"F": [1.876, 1.918], "H₂O": [1.986, 2.011, 2.038, 2.044]}, "ωB97M-V_chemical_potential_less_that_with_no_outer_waters_kJ_per_mol": -44.7}], "the_first_cluster's_B3LYP-D4_atoms_Å": "Cr 0.000 0.000 0.000; F 1.582 0.923 -0.571; F -1.507 -0.922 0.630; O -0.542 1.587 1.110; O -0.935 0.760 -1.578; O 1.038 -0.701 1.615; O 0.538 -1.642 -1.082; H -1.538 1.749 1.132; H -0.126 2.422 0.780; H -1.908 0.665 -1.756; H -0.475 0.677 -2.468; H 1.891 -0.256 1.750; H 1.236 -1.682 1.553; H 1.260 -1.438 -1.729; H -0.214 -2.062 -1.602; O -3.129 2.045 1.143; H -3.618 1.209 1.100; H -3.328 2.507 0.290; O 1.317 -3.273 1.082; H 1.139 -3.008 0.156; H 2.211 -3.649 1.076; O -3.536 0.759 -2.258; H -3.675 1.700 -1.979; H -3.595 0.755 -3.226; O -3.489 -1.705 -0.956; H -2.831 -1.435 -0.274; H -3.680 -0.863 -1.422; O -1.403 -1.419 -4.855; H -1.064 -2.018 -5.537; H -1.457 -1.964 -4.032; O -3.505 3.268 -1.268; H -2.633 3.660 -1.566; H -4.172 3.962 -1.381; O -0.279 3.188 -4.453; H -0.944 3.228 -5.156; H -0.086 2.227 -4.336; O -1.479 -2.706 -2.428; H -1.498 -3.675 -2.428; H -2.294 -2.413 -1.929; O 0.853 3.483 -0.224; H 1.493 4.103 0.158; H 1.363 2.687 -0.490; O -1.140 4.245 -2.045; H -0.427 4.006 -1.413; H -0.855 3.862 -2.909; O 2.438 -0.507 -2.640; H 2.423 0.156 -1.914; H 3.365 -0.754 -2.776; O 0.224 0.535 -3.937; H -0.306 -0.190 -4.359; H 1.096 0.149 -3.704"}, {"species": "[CrF₂(H₂O)₃]", "spin": "quintet", "spins_tried": ["quintet"], "ωB97M-V_⟨S²⟩": 6.006, "coordination_number": 5, "shape": "square pyramidal", "opposite_each_other": ["F and F", "H₂O and H₂O"], "bonds_to_the_centre": [{"donor": "F", "B3LYP-D4_lengths_Å": [1.933, 1.934], "ωB97M-V_bond_orders": [0.37, 0.37]}, {"donor": "H₂O", "B3LYP-D4_lengths_Å": [2.112, 2.112, 2.447], "ωB97M-V_bond_orders": [0.24, 0.24, 0.1]}], "ωB97M-V_charges_e": {"Cr": 1.26, "F, on average": -0.78, "H₂O, on average": 0.1}, "ωB97M-V_spin_on_the_centre": 3.86, "most_positive_proton": {"on": "O", "ωB97M-V_charge_e": 0.434, "B3LYP-D4_bond_length_Å": 0.971}, "ωB97M-V_levels_eV": {"highest filled": -7.87, "lowest empty": 0.443}, "ωB97M-V_dipole_D": 6.06, "ωB97M-V_SMD_solvation_energy_kJ_per_mol": -142.7, "B3LYP-D4_zero_point_energy_kJ_per_mol": 197.3, "symmetry_number": 2, "searched": {"relaxations by the learned potential": 132, "constitutions ranked by DFT": 8, "forms that DFT began to relax": 6}, "other_forms": [{"form": "[CrF₂(H₂O)₄]", "spin": "quintet", "shape": "octahedral", "donors": {"F": 2, "H₂O": 4}, "free_energy_above_it_with_no_outer_waters_kJ_per_mol": {"ωB97M-V": 9.7, "PBE0-D3(BJ)": 13.9, "r²SCAN-D4": 14.0, "LC-ωPBE-D3(BJ)": 14.5}}, {"form": "[CrF₂(H₂O)₂]", "spin": "quintet", "shape": "square planar", "donors": {"F": 2, "H₂O": 2}, "free_energy_above_it_with_no_outer_waters_kJ_per_mol": {"ωB97M-V": -0.1, "PBE0-D3(BJ)": -5.4, "r²SCAN-D4": -3.0, "LC-ωPBE-D3(BJ)": -5.3}}], "B3LYP-D4_harmonic_wavenumbers_cm⁻¹": "57 76 82 119 122 137 150 158 164 172 178 276 298 344 356 361 388 436 487 559 585 1572 1573 1576 3750 3751 3763 3825 3826 3841", "B3LYP-D4_atoms_Å": "Cr 0.000 0.000 0.000; F -0.199 1.086 -1.586; F 0.060 -1.108 1.584; O 0.133 -1.726 -1.210; O 2.408 0.425 0.097; O -0.510 1.672 1.185; H 0.609 -2.494 -0.854; H -0.166 1.698 2.093; H 2.802 0.631 -0.766; H 0.455 -1.607 -2.118; H -0.333 2.549 0.807; H 2.929 -0.322 0.431", "forms_compared_with_outer_waters": {"about": "Each is from its own search, and as DFT left it. Their free energies are by ωB97M-V and the learned potential's vibrations, and are unsure by about 10 kJ/mol. ", "forms": [{"form": "[CrF₂(H₂O)₃]", "spin": "quintet", "shape": "square pyramidal", "donors": {"F": 2, "H₂O": 3}, "free_energy_kJ_per_mol": 0}, {"form": "[CrF₂(H₂O)₄]", "spin": "quintet", "shape": "octahedral", "donors": {"F": 2, "H₂O": 4}, "free_energy_kJ_per_mol": 5}]}, "its_clusters_with_outer_waters": [{"hydrogen_bonds_given_to_the_outer_waters": 6, "hydrogen_bonds_taken_from_them": 5, "ωB97M-V_charge_on_them_e": 0.09, "B3LYP-D4_bonds_to_the_centre_Å": {"F": [1.971, 1.979], "H₂O": [2.071, 2.089, 2.442]}, "ωB97M-V_chemical_potential_less_that_with_no_outer_waters_kJ_per_mol": -39.0}], "the_first_cluster's_B3LYP-D4_atoms_Å": "Cr 0.000 0.000 0.000; F -0.238 1.235 -1.528; F -0.179 -1.213 1.543; O 0.051 -1.647 -1.255; O 2.431 0.231 -0.021; O -0.199 1.609 1.317; H 0.552 -2.428 -0.910; H 0.421 1.580 2.102; H 2.824 0.525 -0.874; H 0.319 -1.551 -2.209; H -0.051 2.474 0.875; H 2.865 -0.623 0.217; O 1.446 -3.734 -0.162; H 1.582 -4.548 -0.670; H 0.793 -3.953 0.555; O 1.922 -1.266 3.163; H 2.613 -1.549 2.531; H 1.105 -1.285 2.611; O 3.067 3.778 -0.762; H 2.084 3.818 -0.739; H 3.301 3.359 0.100; O 1.185 1.233 -3.761; H 2.079 1.361 -3.370; H 0.596 1.280 -2.970; O -0.456 -3.827 1.738; H -0.427 -2.838 1.726; H -0.169 -4.080 2.628; O 3.407 -2.152 0.889; H 2.794 -2.823 0.498; H 4.305 -2.469 0.713; O 0.775 -1.439 -3.843; H 1.000 -0.472 -3.915; H 1.610 -1.907 -3.994; O 1.571 1.489 3.334; H 2.325 1.864 2.821; H 1.767 0.522 3.358; O 0.293 3.611 -0.559; H -0.331 4.308 -0.809; H 0.040 2.811 -1.084; O 6.145 1.719 2.191; H 6.223 0.958 2.788; H 6.675 1.472 1.416; O 3.500 2.249 1.517; H 4.433 2.038 1.749; H 3.173 1.475 0.995; O 3.473 1.538 -2.243; H 4.401 1.457 -2.509; H 3.397 2.411 -1.769"}], "run_times": ["a search by a learned potential (OrbMol-v2, with a cheap continuum), with single points by B3LYP-D4 in C-PCM water in PySCF, 2 runs (3 to 15 atoms): 18 to 107 s each on 8 vCPUs (AMD EPYC, Intel Xeon).", "relaxation of the likeliest forms by B3LYP-D4 in C-PCM water, in PySCF, 2 runs (15 atoms): 244 to 335 s each on 8 vCPUs (AMD EPYC).", "a search by a learned potential (OrbMol-v2, with a cheap continuum), with single points and forces by B3LYP-D4 in C-PCM water in PySCF, 2 runs (15 atoms): 141 to 175 s each on 8 vCPUs (AMD EPYC).", "relaxation of the likeliest forms by B3LYP-D4 in C-PCM water, in PySCF (3 atoms): 17 s on 4 vCPUs (AMD EPYC).", "vibrations by B3LYP-D4 in C-PCM water, in PySCF, 3 runs (2 to 9 atoms): 5 to 160 s each on 4 vCPUs (AMD EPYC).", "def2-TZVPD single points in PySCF, in four functionals in SMD water, and in ωB97M-V also in C-PCM and a vacuum, 8 runs (2 to 15 atoms): 5 to 362 s each on 4 vCPUs (AMD EPYC).", "vibrations by B3LYP-D4 in C-PCM water, in PySCF, 3 runs (12 to 15 atoms): 98 to 245 s each on 16 vCPUs (AMD EPYC).", "a search of outer waters by a learned potential (OrbMol-v2, with a cheap continuum), 3 runs (48 to 51 atoms): 597 to 950 s each on 32 vCPUs (AMD EPYC, Intel Xeon).", "relaxation with outer waters by B3LYP-D4 in C-PCM water, in PySCF, 5 runs (48 to 51 atoms): 601 to 948 s each on 16 vCPUs (AMD EPYC, Intel Xeon).", "vibrations with outer waters by B3LYP-D4 in C-PCM water, in PySCF, 5 runs (48 to 51 atoms): 1,355 to 1,983 s each on 32 vCPUs (AMD EPYC).", "def2-TZVPD single points in PySCF, in three functionals in SMD water, 3 runs (48 to 51 atoms): 1,190 to 1,450 s each on 16 vCPUs (AMD EPYC, Intel Xeon).", "a search of outer waters by a learned potential (OrbMol-v2, with a cheap continuum), with a closed-shell stand-in for the centre, 2 runs (48 to 51 atoms): 1,006 to 1,717 s each on 32 vCPUs (AMD EPYC).", "relaxation by B3LYP-D4 in C-PCM water, in PySCF (2 atoms): 17 s on 4 vCPUs (AMD EPYC)."]}